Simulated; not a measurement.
{"step": "O–H → H on another O, sought towards the channel's middle, in a cell of charge +1", "site": "one of the stack's own O atoms", "place": "3.1 Å into the amorphous Al₂O₃ from interface 2, amorphous InGaZnO₄ over amorphous Al₂O₃", "stack": "amorphous Al₂O₃ on amorphous InGaZnO₄", "series": ["a proton's hop in amorphous Al₂O₃, towards the channel's middle, in a stack of amorphous Al₂O₃ on amorphous InGaZnO₄, by its depth at interface 2, amorphous InGaZnO₄ over amorphous Al₂O₃"], "model": "The clean cell has 270 atoms and is 11.0 × 11.0 Å in the plane. It repeats 14 Å of amorphous InGaZnO₄ and 11 Å of amorphous Al₂O₃, with no vacuum. The periodic stack has 14 Å of amorphous InGaZnO₄ and 11 Å of amorphous Al₂O₃, with two abrupt interfaces and no hydrogen. Both glasses were melted and quenched together, with walls to keep their cations from mixing, on the learned potential NEP89, and then annealed on the learned potential PET-MAD, while a restraint kept the layers from polarising along the normal. This one was chosen from 8 that r²SCAN relaxed, by their energies, gaps, built-in fields and odd coordinations. r²SCAN aged it by keeping whichever of 630 local disturbances lowered it, and relaxed its atoms and its period at a fixed area. The disorder of so small a cell leaves a built-in field of about 0.4 V/nm in the amorphous InGaZnO₄, in r²SCAN. It is one model of many possible local structures.", "method": "Plane-wave PAW DFT in our DFT code, with waves that fade out about a cutoff of 510 eV and end at 561, the one k-point (¼, ¼, ¼) and 0.01 eV of Gaussian smearing. A model of springs sketched routes for this step, with its possible partners and the sides from which they meet. A learned potential followed those, and proposed 3 routes. The meta-GGA r²SCAN took a single point at each one's top, and relaxed the ends of the lowest 2, with all atoms free in a fixed lattice. It ran a climbing-image nudged elastic band of five inner images on 1 of them. The screened hybrid HSE06 then relaxed that route's ends and band again. The values in the double range-separated hybrid HISS are single points on HSE06's structures. A charge's periodic images are removed by this study's own solution of Komsa and Pasquarello's model for layered dielectrics. A band edge is the bulk's in the same functional, lined up by the potential in its layer. Every functional's start, top and end were solved with a search for lower electronic states. This is one step at one site of one model, and another mechanism can be lower. The energies have no vibrations, tunnelling or temperature.", "known_errors": "Against 10 measured activation energies of H₂'s reaction with dangling bonds and of the H's loss, with zero-point terms, HSE06 was 0.35 eV off on average (16% of their size). That missed our marks, but beat predicting no change between like cases. The others' mean misses were: HISS 0.36 eV (17%), r²SCAN 0.39 eV (18%). At the Si and Ge of a channel, its barriers counted from H₂ in the gas were on average 0.33 eV too low (21%), and its energies to free an H atom 0.48 eV too high (18%). Some of the measured barriers count from H₂ dissolved in the oxide, which could move that first error by 0.1 eV (6%) either way. Those are all in Si, SiGe, SiC or SiO₂, and no other material's, passivant's or step's energy was checked. In 162 cases drawn at random, a wider search from another seed found a top over 0.1 eV lower in r²SCAN for 11, by up to 1.05 eV (65% of its barrier). In 124 cases, VASP's r²SCAN barrier on the same structures differed by 0.01 eV on average (0.9%).", "notes": ["In HSE06 and r²SCAN an atom over 5 Å away moves by over 0.4 Å between the ends, so the energies may include a change in the stack itself.", "In r²SCAN the program warned that an end may lie above its minimum, which would make the barrier from it too low.", "In r²SCAN another route's end, with the products placed otherwise, lies 0.09 eV under this one's, so the barrier from there is that much higher.", "The two paths differ in whether In21–O72 changes, so some of the functionals' spread may come from that."], "conventions": "The reaction energy is the end's less the start's. Each is this route's own local minimum, with the reactants or the products side by side, and their lowest form can lie well under it. Atoms keep their numbers in the clean stack, but for added ones and the site's own H, which follow those, and z runs across the layers. Each near atom is given in one periodic image, so a bond may cross the cell's edge. An IAO charge is an atom's charge in our DFT code's intrinsic atomic orbitals. This thin cell's gap is wider than the bulk's, so it can hold a carrier on atoms that it would leave in a thick layer.", "bonds_in_HSE06": {"broken": ["In22–O65", "In37–O100", "In39–O72", "O82–Al176", "O97–Al187", "O99–Al155", "O124–H271"], "formed": ["In21–O72", "In37–O218", "In39–O117", "Zn55–O65", "O82–Al149", "O99–H271", "Al187–O249"]}, "barrier_eV": {"HSE06": 0.12, "HISS": 0.2, "r²SCAN": 0.09}, "reverse_barrier_eV": {"HSE06": 0.31, "HISS": 0.39, "r²SCAN": 0.28}, "reaction_energy_eV": {"HSE06": -0.2, "HISS": -0.19, "r²SCAN": -0.19}, "agreement_of_the_functionals": {"spread_of_the_barrier": "0.11 eV, or 92% of HSE06's barrier", "all_give_the_reaction_energy_one_sign": true}, "paths": {"HSE06": {"distance_along_it_angstrom": [0.0, 0.79, 1.5, 2.33, 2.92, 3.57, 4.37], "uncorrected_energy_eV": [0.0, 0.07, 0.06, 0.02, 0.13, -0.13, -0.18], "lengths_angstrom": {"In21–O72": [2.68, 2.48, 2.38, 2.36, 2.36, 2.36, 2.36], "In22–O65": [2.47, 2.75, 2.96, 3.15, 3.2, 3.2, 3.22], "In37–O100": [2.22, 2.29, 2.44, 2.7, 2.79, 2.8, 2.84], "In37–O218": [3.37, 3.17, 2.92, 2.56, 2.47, 2.47, 2.44], "In39–O72": [2.4, 2.73, 3.12, 3.2, 3.22, 3.22, 3.22], "In39–O117": [3.24, 2.9, 2.39, 2.25, 2.24, 2.24, 2.24], "Zn55–O65": [2.71, 2.52, 2.38, 2.22, 2.19, 2.18, 2.15], "O82–Al149": [2.63, 2.23, 2.07, 2.03, 2.03, 2.04, 2.04], "O82–Al176": [2.09, 2.47, 2.62, 2.67, 2.65, 2.64, 2.64], "O97–Al187": [1.97, 1.98, 1.97, 2.07, 2.09, 2.19, 2.38], "O99–Al155": [2.09, 2.17, 2.24, 2.75, 2.97, 3.06, 3.09], "O99–H271": [1.99, 1.92, 1.87, 1.66, 1.22, 0.98, 0.98], "O124–H271": [0.97, 0.97, 0.97, 0.99, 1.19, 1.76, 2.29], "Al187–O249": [2.41, 2.4, 2.4, 2.24, 2.15, 2.0, 1.9]}}, "r²SCAN": {"distance_along_it_angstrom": [0.0, 0.79, 1.5, 2.43, 2.97, 3.6, 4.38], "uncorrected_energy_eV": [0.0, 0.04, 0.02, -0.01, 0.1, -0.14, -0.18], "lengths_angstrom": {"In22–O65": [2.42, 2.57, 2.84, 3.11, 3.13, 3.14, 3.17], "In37–O100": [2.22, 2.29, 2.43, 2.63, 2.65, 2.66, 2.72], "In37–O218": [3.33, 3.13, 2.86, 2.52, 2.5, 2.49, 2.46], "In39–O72": [2.43, 2.8, 3.12, 3.17, 3.18, 3.18, 3.18], "In39–O117": [3.18, 2.76, 2.34, 2.25, 2.25, 2.25, 2.24], "Zn55–O65": [2.74, 2.67, 2.47, 2.22, 2.2, 2.2, 2.16], "O82–Al149": [2.62, 2.18, 2.05, 2.02, 2.01, 2.02, 2.01], "O82–Al176": [2.11, 2.53, 2.66, 2.69, 2.68, 2.68, 2.68], "O97–Al187": [1.97, 1.97, 1.98, 2.09, 2.1, 2.19, 2.38], "O99–Al155": [2.09, 2.12, 2.22, 2.82, 2.99, 3.07, 3.11], "O99–H271": [2.02, 1.97, 1.91, 1.67, 1.23, 0.99, 0.98], "O124–H271": [0.97, 0.97, 0.97, 1.0, 1.2, 1.76, 2.27], "Al187–O249": [2.42, 2.42, 2.39, 2.21, 2.14, 2.0, 1.9]}}}, "hydrogen's_vibrations_in_r²SCAN": {"moving_atoms_with_all_others_held": ["H271"], "harmonic_modes_per_cm": {"start": [729, 1012, 3521], "top": ["654i", 1223, 1670], "end": [659, 1194, 3288]}, "zero_point_energy_to_add_eV": {"barrier": {"H": -0.147, "D": -0.104}, "reverse_barrier": {"H": -0.139, "D": -0.099}, "reaction_energy": {"H": -0.007, "D": -0.005}}}, "rates": {"about": "Estimates as (kT/h) exp(−barrier/kT), with any zero-point term above, and with no entropy or tunnelling. They are for atoms that already lie as at that end, so the supply of a reactant isn't in them. A barrier under 0.15 eV has none, nor has a path with no top between its ends, or an end that is held or that lies over a dip. The isotope ratio is from the harmonic partition functions of the modes above. An error of 0.1 eV is a factor of 18 at 125 °C, and of 6 at 400 °C.", "reverse at 125 °C": {"log10_per_second": {"HSE06": 10.8, "HISS": 9.7}, "spread_in_decades": 1.1, "rate_over_that_with_D_for_every_moving_H": 3.6}, "reverse at 400 °C": {"log10_per_second": {"HSE06": 11.9, "HISS": 11.3}, "spread_in_decades": 0.6, "rate_over_that_with_D_for_every_moving_H": 2.3}}, "electrons_in_HSE06": {"gap of amorphous InGaZnO₄, eV": 2.62, "start": {"iao_charges": {"H271": 0.4, "O99": -0.88, "O124": -0.73}}, "top": {"iao_charges": {"H271": 0.38, "O99": -0.86, "O124": -0.84}}, "end": {"iao_charges": {"H271": 0.38, "O99": -0.77, "O124": -0.91}}}, "ends_in_HSE06": {"start": [{"atom": "H271", "bonds_angstrom": {"O124": 0.967}}, {"atom": "O99", "bonds_angstrom": {"Al187": 1.805, "Al152": 1.901, "Al155": 2.095}, "bond_angles_degrees": [109.0, 123.0, 127.3]}, {"atom": "O124", "bonds_angstrom": {"H271": 0.967, "Al173": 1.782, "Al190": 1.941, "Al152": 2.153}, "bond_angles_degrees": [86.9, 90.3, 108.0, 110.5, 118.8, 136.7]}], "end": [{"atom": "H271", "bonds_angstrom": {"O99": 0.981}}, {"atom": "O99", "bonds_angstrom": {"H271": 0.981, "Al187": 1.783, "Al152": 1.907}, "bond_angles_degrees": [104.0, 107.3, 136.3]}, {"atom": "O124", "bonds_angstrom": {"Al173": 1.717, "Al190": 1.888, "Al152": 1.889}, "bond_angles_degrees": [90.8, 117.3, 139.2]}]}, "near_atoms_in_HSE06_angstrom": {"start": {"H271": [0.45, 0.34, -0.33], "O124": [1.11, -0.34, -0.53], "O99": [-0.94, -0.36, 0.92], "Al152": [-0.45, -1.79, -0.24], "Al173": [2.66, 0.07, 0.23], "Al187": [-2.29, 0.81, 0.69], "O201": [-0.48, -1.43, -1.98], "O252": [0.59, 1.65, 2.15], "Al190": [1.07, -0.66, -2.45], "Al155": [0.53, -0.15, 2.39], "O107": [0.54, 1.05, -2.61], "O120": [2.24, -0.32, 1.84], "Al144": [1.44, 2.22, -1.74], "O197": [0.83, -3.0, 0.15], "Al170": [0.15, 3.06, 1.17], "O269": [0.55, 3.09, -0.51], "O97": [-1.63, 2.64, 1.02], "O235": [2.79, 1.61, -0.67], "O94": [0.32, -1.96, 2.72], "O267": [-1.93, -2.88, -0.16], "O111": [2.14, -2.05, -2.19], "O249": [-3.92, -0.76, -0.12], "O108": [3.96, -0.92, -0.37], "O92": [-3.43, 1.07, 2.04], "Zn55": [3.64, -0.33, 3.22], "Al176": [1.19, 3.5, -4.67], "O65": [-5.17, -0.58, 4.8], "O100": [-0.83, 0.58, 6.97], "In22": [-3.56, -0.96, 6.64], "O82": [0.77, 3.43, -6.72], "Al149": [0.05, 3.15, -9.23], "In37": [-1.17, -0.32, 8.98], "In21": [-2.29, -3.63, 9.07], "O117": [-0.79, 0.31, -10.3], "O72": [-0.81, -2.79, 11.14], "O218": [0.03, 0.25, 12.08], "In39": [-1.57, -0.94, 12.46]}, "top, those over 0.1 Å from the start": {"H271": [0.0, 0.0, 0.0], "O124": [1.02, -0.28, -0.54], "O99": [-1.06, -0.37, 0.48], "Al152": [-0.49, -1.88, -0.4], "Al173": [2.57, 0.03, 0.2], "Al187": [-2.44, 0.75, 0.5], "O201": [-0.47, -1.52, -2.12], "O252": [0.49, 1.5, 2.18], "Al155": [0.88, -0.13, 2.71], "O120": [2.4, -0.33, 1.88], "Al170": [0.14, 2.91, 1.17], "O94": [0.38, -1.87, 2.78], "Zn55": [3.85, -0.39, 3.27], "Al176": [1.19, 3.48, -4.5], "O65": [-5.39, -0.55, 4.57], "In22": [-3.29, -0.96, 6.93], "O82": [0.72, 3.42, -7.11], "Al149": [0.09, 3.17, -9.03], "In37": [-0.99, -0.45, 9.6], "In21": [-2.16, -3.66, 9.23], "O117": [-0.87, 0.18, -10.66], "O72": [-0.74, -2.97, 10.98], "O218": [-0.04, 0.13, 11.81], "In39": [-1.6, -0.62, 13.01]}, "end, those over 0.1 Å from the start": {"H271": [-0.54, 0.25, 0.95], "O124": [1.04, -0.44, -0.57], "O99": [-1.22, -0.38, 0.64], "Al152": [-0.34, -1.72, -0.4], "Al173": [2.53, -0.03, 0.17], "Al187": [-2.69, 0.62, 0.46], "O201": [-0.47, -1.53, -2.15], "O252": [0.35, 1.32, 2.05], "Al155": [0.98, -0.15, 2.78], "O120": [2.45, -0.33, 1.87], "Al144": [1.36, 2.16, -1.69], "Al170": [0.12, 2.83, 1.15], "O97": [-1.67, 2.72, 0.97], "O94": [0.43, -1.88, 2.8], "O267": [-1.88, -2.82, -0.23], "O111": [2.14, -2.07, -2.3], "Zn55": [3.88, -0.41, 3.27], "Al176": [1.19, 3.47, -4.51], "O65": [-5.41, -0.54, 4.56], "In22": [-3.27, -0.95, 6.93], "O82": [0.72, 3.41, -7.11], "Al149": [0.09, 3.17, -9.04], "In37": [-0.98, -0.46, 9.63], "In21": [-2.16, -3.66, 9.23], "O117": [-0.87, 0.17, -10.66], "O72": [-0.74, -2.96, 10.98], "O218": [-0.05, 0.12, 11.81], "In39": [-1.6, -0.62, 13.02]}}, "run_times": ["r²SCAN relaxation in our DFT code (270 atoms): 71 s on 16 vCPUs (AMD EPYC).", "r²SCAN single point with a search for lower states in our DFT code, 4 runs (270 to 271 atoms): 131 to 165 s each on 16 vCPUs (AMD EPYC).", "sketches of the reaction's routes from a model of springs: 3 s on 2 vCPUs (AMD EPYC).", "searches for saddles and their ends with a learned potential, and not DFT (271 atoms): 25 s on one shared H100.", "r²SCAN single point in our DFT code, 3 runs (271 atoms): 36 to 39 s each on 16 vCPUs (AMD EPYC).", "r²SCAN relaxation of a reaction's end in our DFT code, 4 runs (271 atoms): 81 to 134 s each on 16 vCPUs (AMD EPYC).", "r²SCAN elastic band in our DFT code (271 atoms): 700 s on 16 vCPUs (AMD EPYC).", "HSE06 relaxation in our DFT code (270 atoms): 19 s on one H200.", "HSE06 single point with a search for lower states in our DFT code, 3 runs (270 to 271 atoms): 35 to 38 s each on one H200.", "HSE06 relaxation of a reaction's end in our DFT code, 2 runs (271 atoms): 21 s each on one H200.", "HSE06 elastic band in our DFT code (271 atoms): 100 s on one H100.", "HSE06 single point with a search for lower states in our DFT code (271 atoms): 42 s on one H100.", "HISS single point with a search for lower states in our DFT code, 3 runs (271 atoms): 51 to 63 s each on one H200.", "HISS single point with a search for lower states in our DFT code (270 atoms): 63 s on one H100.", "r²SCAN displacements of hydrogen in our DFT code, 3 runs (271 atoms): 138 to 174 s each on 16 vCPUs (AMD EPYC)."]}